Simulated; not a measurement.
{"formula": "H2S·2HF", "space_group": "P1", "property": "relaxed structure and formation energy", "method": {"name": "r²SCAN+rVV10", "program": "dft", "known_error": "On molecular and organic crystals with hydrogen in our tests, none with a Hubbard U, it put 14 formation energies 0.1 eV per atom below their measured enthalpies, and made volumes 5% too small, on average. Its competing phases and elements may have used any of our builds. Put on one zero, their energies agreed within 0.13 meV per atom in nine of ten, but about one magnetic run in fifty ended in another state."}, "notes": ["The hull is built from a list of measured and predicted phases of these elements, in the same method. Most of those were relaxed by a learned potential and then loosely by DFT, which in a few left the potential's cell as it was.", "The formation energy leaves out zero-point energy, which matters with so much hydrogen.", "The cohesive energy is relative to free atoms, and not to free molecules.", "A label such as H1 counts that element's sites, in the structure's order.", "Our list of phases has no other structure of this formula, so none was compared.", "In a crystal of molecules, the gap in r²SCAN+rVV10 was typically 35 to 45% narrower than by G₀W₀ in our tests."], "caution": "Some of these results are doubtful; see the notes after them.", "structure": {"cell": {"a": 4.527, "b": 4.04, "c": 4.959, "alpha": 93.07, "beta": 85.35, "gamma": 79.53}, "sites": [["H", "1a", 0, 0, 0], ["H", "1a", 0.2541, 0.7805, 0.5144], ["H", "1a", 0.6613, 0.4852, 0.3386], ["H", "1a", 0.7662, -0.0515, 0.6915], ["S", "1a", 0.969, 0.7467, 0.8226], ["F", "1a", 0.3918, 0.7859, 0.3511], ["F", "1a", 0.8295, 0.3117, 0.3597]], "relaxed_in": "r²SCAN+rVV10", "before_relaxation": {"source": "a calculated one from the Alexandria database", "space_group": "P1", "cell": {"a": 4.652, "b": 4.689, "c": 4.808, "alpha": 89.31, "beta": 85.61, "gamma": 83.55}, "sites": [["H", "1a", 0, 0, 0], ["H", "1a", 0.1739, 0.769, 0.5459], ["H", "1a", 0.5568, 0.4958, 0.3712], ["H", "1a", 0.7643, 0.0682, 0.677], ["S", "1a", 0.8726, 0.8375, 0.826], ["F", "1a", 0.3219, 0.7449, 0.3774], ["F", "1a", 0.7185, 0.3436, 0.3701]]}}, "values": {"formation_energy_eV_per_atom": -1.004, "energy_above_hull_meV_per_atom": 31, "cohesive_energy_eV_per_atom": 3.03, "band_gap_eV": 5.41, "gap_is_direct": true, "least_direct_gap_eV": 5.41, "density_g_per_cm3": 1.39, "volume_Å3_per_atom": 12.67, "magnetic_order": "none", "dimensions_of_bonding": 0, "is_polar": true, "nearest_neighbours_Å": {"H–F": 0.95, "H–S": 1.35}, "neighbours": {"H1": "1 S at 1.35 Å, facing 1 F at 2.13 Å (S–H···F 148°)", "H2": "1 F at 0.98 Å, facing 1 S at 1.95 Å (F–H···S 176°)", "H3": "1 F at 0.95 Å, facing 1 F at 1.55 Å (F–H···F 171°)", "H4": "1 S at 1.35 Å, facing 1 F at 2.30 Å (S–H···F 131°)", "S": "2 H at 1.35 Å (93° apart)", "F1 and F2": "1 H at 0.95 to 0.98 Å"}, "lowest_mixture_of_other_formulas": [{"formula": "HF", "space_group": "Cmc2_1", "share_of_atoms": 0.571, "formation_energy_eV_per_atom": -1.678, "structure_is_from": "our own calculations"}, {"formula": "H2S", "space_group": "Pbcm", "share_of_atoms": 0.429, "formation_energy_eV_per_atom": -0.175, "structure_is_from": "the Materials Project"}], "energy_above_that_mixture_meV_per_atom": 31}, "notes_on_the_results": {"notes": ["DFT reaches this structure both by itself and after a learned potential has taken the relaxation's first steps. No distortion of lower symmetry was looked for, except any that an order of spins or orbitals brings, so the crystal may be unstable against one.", "The crystal's relaxation moved far from the starting structure.", "The strongest bonds, judged by their lengths, form separate H₂S and HF groups, and the shortest contact between those is H–F at 1.55 Å. That joins two of one kind of part, and not parts of different kinds. Between atoms other than H it is F–F at 2.50 Å.", "The formation energy is relative to H₂ molecules, orthorhombic S₈ and F₂ molecules.", "No moments survive from a start with parallel spins.", "The band gap is direct, at Γ."]}, "run_times": {"relaxation_and_ground_state": ["The learned potential PET-MAD, first guess at the structure, which DFT may not use (7 atoms): 17 s on 4 vCPUs (AMD EPYC).", "r²SCAN+rVV10 single point, 2 runs (7 atoms, spin-polarised): 12 s (96 k-points) and 13 s (90 k-points) on 4 vCPUs (Intel Xeon).", "r²SCAN+rVV10 relaxation, 2 runs (7 atoms): 8 s (432 k-points, 2 steps) and 23 s (96 k-points, 13 steps) on 16 vCPUs (Intel Xeon).", "r²SCAN+rVV10 relaxation, 2 runs (7 atoms): 7 s (72 k-points, 2 steps) and 23 s (60 k-points, 13 steps) on 4 vCPUs (Intel Xeon).", "r²SCAN+rVV10 single point with band energies (7 atoms, 120 k-points, bands at 334 k-points): 7 s on 16 vCPUs (Intel Xeon).", "r²SCAN+rVV10 single point with band energies (7 atoms, 120 k-points, bands at 7 k-points): 8 s on 4 vCPUs (Intel Xeon).", "Together these used 15 vCPU-minutes."]}}